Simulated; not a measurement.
{"formula": "In2Cr3F8", "space_group": "P-1", "property": "infrared spectrum", "method": {"name": "r²SCAN+U+rVV10 (U = 1 eV on Cr), from the harmonic vibrations at Γ and the Born charges, with those charges from Berry phases, and with the electronic permittivity in HSE06", "program": "dft", "known_error": "In our tests of r²SCAN on 200 measured infrared and Raman lines of 41 crystals, half of the frequencies were within 1.6% and nine in ten within 7%, soft ones worst, but no intensity was compared with a measurement; none of those tests was on a magnet."}, "notes": ["By symmetry, the optical modes are 18Ag, seen in Raman spectra alone; and 18Au, seen in infrared spectra alone.", "Only a few kinds of bond are examined in naming a mode's motion, so it may also stretch others.", "The lines are at their harmonic, transverse frequencies. Stability away from Γ wasn't calculated. Intensities are areas, averaged over directions and for a mole of the formula as it's written. A relative one has the largest as 100, and is null where symmetry forbids the line. Only the main shares of the kinetic energy are given.", "The remaining notes are on the crystal's structure and ground state.", "In our tests on five chlorides and bromides, the gap in r²SCAN with a U was up to 1.5 eV too narrow. We have tested no fluoride, whose gap may be several eV too narrow.", "r²SCAN+U+rVV10 can choose the wrong magnetic order, or give one to a crystal that really has none."], "caution": "Some of these results are doubtful; see the notes after them.", "values": {"infrared_active_lines": 18, "strongest_line_cm-1": 513, "its_intensity_km_per_mol": 816, "total_intensity_km_per_mol": 3667, "highest_polar_longitudinal_frequency_cm-1": 594, "lines": [{"frequency_cm-1": 44, "symmetry": "Ag", "relative_intensity": null, "raman_active": true, "kinetic_energy": "In 77%, F 16%"}, {"frequency_cm-1": 63, "symmetry": "Au", "relative_intensity": 3, "raman_active": false, "kinetic_energy": "In 49%, F 30%, Cr 21%"}, {"frequency_cm-1": 70, "symmetry": "Ag", "relative_intensity": null, "raman_active": true, "kinetic_energy": "In 86%"}, {"frequency_cm-1": 75, "symmetry": "Au", "relative_intensity": 2, "raman_active": false, "kinetic_energy": "In 41%, F 32%, Cr 27%"}, {"frequency_cm-1": 85, "symmetry": "Ag", "relative_intensity": null, "raman_active": true, "kinetic_energy": "In 77%, F 21%"}, {"frequency_cm-1": 92, "symmetry": "Au", "relative_intensity": 4, "raman_active": false, "kinetic_energy": "F 58%, Cr 37%"}, {"frequency_cm-1": 102, "symmetry": "Ag", "relative_intensity": null, "raman_active": true, "kinetic_energy": "F 70%, In 20%"}, {"frequency_cm-1": 118, "symmetry": "Ag", "relative_intensity": null, "raman_active": true, "kinetic_energy": "F 78%"}, {"frequency_cm-1": 123, "symmetry": "Au", "relative_intensity": 13, "raman_active": false, "kinetic_energy": "In 42%, F 38%, Cr 20%"}, {"frequency_cm-1": 137, "symmetry": "Ag", "relative_intensity": null, "raman_active": true, "kinetic_energy": "F 80%"}, {"frequency_cm-1": 139, "symmetry": "Au", "relative_intensity": 5, "raman_active": false, "kinetic_energy": "F 55%, Cr 26%, In 19%"}, {"frequency_cm-1": 156, "symmetry": "Ag", "relative_intensity": null, "raman_active": true, "kinetic_energy": "F 57%, Cr 42%"}, {"frequency_cm-1": 170, "symmetry": "Au", "relative_intensity": 2, "raman_active": false, "kinetic_energy": "Cr 56%, F 42%"}, {"frequency_cm-1": 175, "symmetry": "Au", "relative_intensity": 2, "raman_active": false, "kinetic_energy": "F 82%, Cr 17%"}, {"frequency_cm-1": 178, "symmetry": "Au", "relative_intensity": 6, "raman_active": false, "kinetic_energy": "F 78%, Cr 21%"}, {"frequency_cm-1": 182, "symmetry": "Ag", "relative_intensity": null, "raman_active": true, "kinetic_energy": "Cr 61%, F 36%"}, {"frequency_cm-1": 196, "symmetry": "Ag", "relative_intensity": null, "raman_active": true, "kinetic_energy": "F 76%, Cr 22%"}, {"frequency_cm-1": 217, "symmetry": "Au", "relative_intensity": 37, "raman_active": false, "kinetic_energy": "F 76%, Cr 22%"}, {"frequency_cm-1": 218, "symmetry": "Ag", "relative_intensity": null, "raman_active": true, "kinetic_energy": "F 84%"}, {"frequency_cm-1": 226, "symmetry": "Au", "relative_intensity": 32, "raman_active": false, "kinetic_energy": "F 62%, Cr 35%"}, {"frequency_cm-1": 236, "symmetry": "Au", "relative_intensity": 20, "raman_active": false, "kinetic_energy": "F 69%, Cr 27%"}, {"frequency_cm-1": 239, "symmetry": "Ag", "relative_intensity": null, "raman_active": true, "kinetic_energy": "F 82%, Cr 16%"}, {"frequency_cm-1": 259, "symmetry": "Ag", "relative_intensity": null, "raman_active": true, "kinetic_energy": "F 83%"}, {"frequency_cm-1": 267, "symmetry": "Au", "relative_intensity": 9, "raman_active": false, "kinetic_energy": "F 62%, Cr 35%"}, {"frequency_cm-1": 308, "symmetry": "Ag", "relative_intensity": null, "raman_active": true, "kinetic_energy": "F 98%", "motion": "stretches Cr–F"}, {"frequency_cm-1": 371, "symmetry": "Ag", "relative_intensity": null, "raman_active": true, "kinetic_energy": "F 92%", "motion": "stretches Cr–F"}, {"frequency_cm-1": 375, "symmetry": "Au", "relative_intensity": 1, "raman_active": false, "kinetic_energy": "F 94%", "motion": "stretches Cr–F"}, {"frequency_cm-1": 416, "symmetry": "Ag", "relative_intensity": null, "raman_active": true, "kinetic_energy": "F 98%", "motion": "stretches Cr–F"}, {"frequency_cm-1": 416, "symmetry": "Au", "relative_intensity": 6, "raman_active": false, "kinetic_energy": "F 86%", "motion": "stretches Cr–F"}, {"frequency_cm-1": 426, "symmetry": "Au", "relative_intensity": 55, "raman_active": false, "kinetic_energy": "F 66%, Cr 34%", "motion": "stretches Cr–F"}, {"frequency_cm-1": 440, "symmetry": "Ag", "relative_intensity": null, "raman_active": true, "kinetic_energy": "F 79%, Cr 21%", "motion": "stretches Cr–F"}, {"frequency_cm-1": 452, "symmetry": "Au", "relative_intensity": 79, "raman_active": false, "kinetic_energy": "F 63%, Cr 37%", "motion": "stretches Cr–F"}, {"frequency_cm-1": 470, "symmetry": "Ag", "relative_intensity": null, "raman_active": true, "kinetic_energy": "F 65%, Cr 35%", "motion": "stretches Cr–F"}, {"frequency_cm-1": 473, "symmetry": "Au", "relative_intensity": 74, "raman_active": false, "kinetic_energy": "F 59%, Cr 41%", "motion": "stretches Cr–F"}, {"frequency_cm-1": 513, "symmetry": "Au", "relative_intensity": 100, "raman_active": false, "kinetic_energy": "F 64%, Cr 36%", "motion": "stretches Cr–F"}, {"frequency_cm-1": 531, "symmetry": "Ag", "relative_intensity": null, "raman_active": true, "kinetic_energy": "F 75%, Cr 25%", "motion": "stretches Cr–F"}]}, "structure": {"cell": {"a": 5.44, "b": 5.856, "c": 7.681, "alpha": 66.29, "beta": 84.86, "gamma": 77.6}, "sites": [["In", "2i", 0.0996, 0.678, 0.5995], ["Cr", "1a", 0, 0, 0], ["Cr", "2i", 0.4672, 0.2513, 0.0614], ["F", "2i", 0.203, 0.8902, 0.8048], ["F", "2i", 0.1727, 0.3642, 0.9003], ["F", "2i", 0.3339, 0.8628, 0.1306], ["F", "2i", 0.2896, 0.3027, 0.2722]], "relaxed_in": "r²SCAN+U+rVV10 (U = 1 eV on Cr)", "starting_structure": "a calculated one from the Alexandria database"}, "ground_state": {"method": "r²SCAN+U+rVV10", "program": "dft", "energy_above_hull_meV_per_atom": 148, "magnetic_order": "antiferromagnetic"}, "notes_on_the_results": {"notes": ["Those differ slightly, which adds to the error of any difference between the runs, and can by itself fail a check.", "The field's k-mesh was a little too coarse. So HSE06's response is corrected by half of the change that PBEsol+U shows from that mesh to a converged one, since HSE06's electronic permittivity changed by about that share in our tests. Uncorrected, the mean electronic permittivity is 3.41. In our tests HSE06's electronic permittivity was 5% below the measured one in MnO, and 7 to 25% below PBEsol+U's in four oxides.", "The Born charges, as means over directions and each element's atoms, are 1.70 for In, 2.29 for Cr and −1.28 for F. A line's dipole needn't follow from the mean Born charges, since their principal values run from 1.22 to 2.34 for In, from 1.58 to 2.78 for Cr and from −2.53 to −0.45 for F.", "The remaining notes are on the crystal's structure and ground state.", "The crystal's relaxation moved far from the starting structure.", "The lowest calculated mixture of competing phases rests on the fitted energy of Cr, with which that metal's compounds are usually off by 0.1 eV for each of its atoms, and seldom by over 0.3. Alloys and other metal-rich compounds of Cr are left out in r²SCAN+U+rVV10, and one of them might lower the mixture."]}, "run_times": {"this_property": ["r²SCAN+U+rVV10 finite-difference Γ-point phonons with their ground state (26 atoms, 40 k-points, spin-polarised): 25 min on 16 vCPUs (AMD EPYC).", "r²SCAN+U+rVV10 single point with Berry-phase polarisation, 40 runs (26 atoms, 80 k-points, spin-polarised): 43 to 86 s each on 16 vCPUs (AMD EPYC), summing to 44 min.", "HSE06 single point (26 atoms, 12 k-points, spin-polarised): 6.3 min on 16 vCPUs (AMD EPYC).", "HSE06 DFPT permittivity and Born charges with their ground state (26 atoms, 12 k-points, spin-polarised): 42 min on 32 vCPUs (AMD EPYC).", "PBEsol+U single point, 3 runs (26 atoms, spin-polarised): from 12 s (24 k-points) to 23 s (96 k-points) on 16 vCPUs (AMD EPYC), summing to 48 s.", "PBEsol+U search for the lowest filling of the orbitals (26 atoms, 8 k-points, spin-polarised, light settings): 15 s on 4 vCPUs (AMD EPYC).", "PBEsol+U single point with band energies, 3 runs (26 atoms, 96 k-points, spin-polarised): from 33 s (bands at 51 k-points) to 41 s (bands at 118 k-points) on 16 vCPUs (AMD EPYC), summing to 1.9 min.", "PBEsol+U DFPT permittivity and Born charges with their ground state (26 atoms, 12 k-points, spin-polarised): 2.9 min on 16 vCPUs (AMD EPYC).", "PBEsol+U DFPT permittivity and Born charges with their ground state (26 atoms, 40 k-points, further k-points of its own for the field's response, spin-polarised): 2.0 min on 16 vCPUs (AMD EPYC).", "Together these used 45 vCPU-hours."]}}